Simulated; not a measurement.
{"formula": "NbVMnNi9", "space_group": "R3m", "property": "magnetic moments under pressure", "method": {"name": "r²SCAN, from cells of slightly less and more volume with the shape and atoms relaxed, at 0 K", "program": "dft", "known_error": "In our tests of r²SCAN on three strongly magnetic metals, the net moment's fall with pressure was within 12% of the measured one in two of them, but three times too small in YFe₂, and in 29 crystals whose d ln m/d ln V was 1 or more, another meta-GGA found no magnetic order in half, and typically differed by a factor of two in the rest."}, "notes": ["The remaining notes are on the crystal's structure and ground state.", "r²SCAN can give a metal moments that are too large, or that the real one lacks, and can choose the wrong order."], "values": {"log_moment_slope_with_log_volume": 0.41, "hydrostatic_bulk_modulus_GPa": 217}, "structure": {"cell": {"a": 5.051, "c": 18.533}, "sites": [["Nb", "3a", 0, 0, 0], ["V", "3a", 0, 0, 0.2194], ["Mn", "3a", 0, 0, 0.4369], ["Ni", "9b", 0.1619, 0.8381, 0.7772], ["Ni", "9b", 0.166, 0.834, 0.5524], ["Ni", "9b", 0.1713, 0.8287, 0.3275]], "relaxed_in": "r²SCAN", "starting_structure": "a calculated one, made by putting other elements into a structure from the Materials Project or the Crystallography Open Database and relaxing it with the learned potential PET-OMat"}, "ground_state": {"method": "r²SCAN", "program": "dft", "energy_above_hull_meV_per_atom": 32, "magnetic_order": "ferromagnetic"}, "notes_on_the_results": {"notes": ["With 2% less and more volume (steps of 0.02 in ln V), and the shape and atoms relaxed, in the same magnetic order, the pressure changes by +4.54 and −4.13 GPa, which is a bulk modulus of 217 GPa. Each 1% of volume changes a by 0.34% and c by 0.33%.", "The integral of the spin density's size, which is 0.50 μB per atom, changes by −0.75% when squeezed and by +0.88% when stretched, so d ln m/d ln V is 0.41. The net moment changes by −0.015 and +0.017 μB per formula unit."]}, "run_times": {"this_property": ["r²SCAN relaxation in a fixed cell, 5 runs (12 atoms, 700 k-points, spin-polarised): from 24 s (1 step) to 97 s (4 steps) on 16 vCPUs, summing to 4.1 min."]}}